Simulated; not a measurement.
{"formula": "EuPtSn", "space_group": "Pnma", "property": "relaxed structure and formation energy", "method": {"name": "r²SCAN", "program": "our DFT code", "known_error": "On alloys and other crystals with few anions or none in our tests, it missed measured formation enthalpies by 0.05 eV per atom and volumes by 1.5% on average. Its competing phases and elements may have used any of our builds. Put on one zero, their energies agreed within 0.13 meV per atom in nine of ten, but about one magnetic run in fifty ended in another state."}, "notes": ["A learned potential took the relaxation's first steps, and DFT finished it. No distortion of lower symmetry was looked for, except any that an order of spins or orbitals brings, so the crystal may be unstable against one.", "The values with spin–orbit coupling rest on a further run, with no atom moved and the spins started along c. All the others leave it out. In our tests on six compounds, our DFT code and VASP differed by 0.01 eV per atom on average in the coupling's effect on the formation energy.", "The hull is built from a list of measured and predicted phases of these elements, in the same method. Most of those were relaxed by a learned potential and then loosely by DFT, which in a few left the potential's cell as it was.", "In our tests the cohesive energies of 22 transition metals missed by 0.4 eV per atom on average, and a compound carries its elements' errors in proportion.", "The states at the Fermi level are averaged over about 0.1 eV.", "So a metal's formation energy can be about 0.1 eV too high for each Sn atom, as our fit to measured intermetallics also finds, with a wide scatter. That changes its energy above the hull only where elemental Sn is a competing phase.", "r²SCAN can choose the wrong magnetic order in a metal."], "caution": "Some of these results are doubtful; see the notes after them.", "structure": {"cell": {"a": 7.507, "b": 4.686, "c": 7.962}, "sites": [["Eu", "4c", 0.019, 0.25, 0.1894], ["Pt", "4c", 0.2941, 0.25, 0.9014], ["Sn", "4c", 0.1695, 0.25, 0.5788]], "relaxed_in": "r²SCAN", "before_relaxation": {"source": "a calculated one from the Materials Project", "space_group": "Pnma", "cell": {"a": 7.542, "b": 4.687, "c": 7.971}, "sites": [["Eu", "4c", 0.0209, 0.25, 0.1861], ["Pt", "4c", 0.2942, 0.25, 0.8983], ["Sn", "4c", 0.1659, 0.25, 0.5773]]}}, "values": {"formation_energy_eV_per_atom": -1.019, "energy_above_hull_meV_per_atom": 0, "cohesive_energy_eV_per_atom": 4.73, "band_gap_eV": 0.0, "states_at_fermi_level_per_eV_per_atom": 0.69, "unenhanced_sommerfeld_coefficient_mJ_per_K2_per_mol_of_atoms": 1.62, "density_g_per_cm3": 11.05, "volume_Å3_per_atom": 23.34, "magnetic_order": "antiferromagnetic", "kind_of_order_is_decided_in_this_method": true, "net_moment_μB_per_formula_unit": 0.0, "formation_energy_with_spin_orbit_eV_per_atom": -1.009, "band_gap_with_spin_orbit_eV": 0.0, "states_at_fermi_level_with_spin_orbit_per_eV_per_atom": 1.12, "dimensions_of_bonding": 3, "is_polar": false, "nearest_neighbours_Å": {"Pt–Sn": 2.73, "Eu–Pt": 3.09}, "neighbours": {"Eu": "6 Pt at 3.09 to 3.67 Å, 6 Sn (3 at 3.30, 1 at 3.38 and 2 at 3.43 Å) and 4 Eu (2 at 3.83 and 2 at 3.88 Å)", "Pt": "4 Sn (1 at 2.73, 2 at 2.75 and 1 at 2.82 Å) and 5 Eu (1 at 3.09, 2 at 3.21 and 2 at 3.40 Å)", "Sn": "4 Pt (1 at 2.73, 2 at 2.75 and 1 at 2.82 Å) and 6 Eu (3 at 3.30, 1 at 3.38 and 2 at 3.43 Å)"}, "shortest_distances_of_other_pairs_Å": {"Sn–Sn": 3.68}, "lowest_mixture_of_other_formulas": [{"formula": "Eu2Pt2Sn", "space_group": "C2/c", "share_of_atoms": 0.556, "formation_energy_eV_per_atom": -1.041, "structure_is_from": "OQMD"}, {"formula": "EuPtSn2", "space_group": "Cmcm", "share_of_atoms": 0.444, "formation_energy_eV_per_atom": -0.817, "structure_is_by_analogy": true}], "energy_above_that_mixture_meV_per_atom": -77}, "notes_on_the_results": {"notes": ["The formation energy is relative to distorted bcc Eu (antiferromagnetic in r²SCAN), fcc Pt and grey Sn.", "Learned potentials relaxed some other structures of this formula and put them higher, and DFT didn't calculate them, so one may still be lower. The nearest are in space groups P-62m and P2_13, and are estimated to lie about 20 and 160 meV per atom higher.", "The relaxed crystal is itself among the listed phases, one from the Materials Project, and the Materials Project or the COD lists a sample in its space group.", "Spin–orbit coupling's change in the states at the Fermi level is so large that it may come from a sharp peak in the density of states, and is then unreliable."]}, "run_times": {"relaxation_and_ground_state": ["Our DFT code, r²SCAN single point (12 atoms, 45 k-points, spin-polarised): 17 s on 4 vCPUs (AMD EPYC).", "Our DFT code, r²SCAN single point, 17 runs (spin-polarised): from 12 s (12 atoms, 160 k-points, light settings) to 92 s (24 atoms, 180 k-points) on 16 vCPUs (AMD EPYC), summing to 9.5 min.", "Our DFT code, r²SCAN relaxation, 2 runs (spin-polarised): 34 s (12 atoms, 144 k-points, 5 steps) and 1.7 min (24 atoms, 180 k-points, 4 steps) on 16 vCPUs (AMD EPYC).", "Our DFT code, r²SCAN single point with band energies (24 atoms, 180 k-points, bands at 133 k-points, spin-polarised): 2.5 min on 16 vCPUs (AMD EPYC).", "Our DFT code, r²SCAN single point with density of states (24 atoms, 36 k-points, 288-point k-mesh for the density of states, spin-polarised): 70 s on 16 vCPUs (AMD EPYC).", "Our DFT code, r²SCAN+SOC single point with density of states (24 atoms, 36 k-points, 288-point k-mesh for the density of states): 62 min on 16 vCPUs (AMD EPYC).", "Together these used 21 vCPU-hours."]}}